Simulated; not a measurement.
{"formula": "TiTaSe4", "space_group": "C2/m", "property": "plasma frequency and Fermi velocity", "method": {"name": "r²SCAN+rVV10", "program": "The DFT code and BoltzTraP2 26.3.1", "known_error": "In our tests on 28 metals, its plasma frequencies missed the measured ones by 13% in the median and were mostly too high, most of all in the magnets Fe and FeSn, at 1.7 and 2.6 times the measured."}, "notes": ["BoltzTraP2 interpolated the bands from 414 irreducible k-points. The sums over the Fermi surface are at 300 K, without spin–orbit coupling. The plasma frequency is Drude's, unscreened. All electrons are taken to have one mean free path λ, which isn't calculated. Correlations that make electrons heavier are left out."], "structure": {"cell": {"a": 13.824, "b": 3.515, "c": 6.101, "beta": 116.33}, "sites": [["Ti", "2a", 0, 0, 0], ["Ta", "2d", 0, 0.5, 0.5], ["Se", "4i", 0.1284, 0, 0.4592], ["Se", "4i", 0.3738, 0, 0.0381]], "relaxed_in": "r²SCAN+rVV10", "starting_structure": "a calculated one from the Open Quantum Materials Database"}, "values": {"plasma_frequency_eV": 3.47, "rms_fermi_velocity_1e5_m_per_s": 5.23, "resistivity_times_mean_free_path_1e-16_ohm_m2": 21.9, "lowest_plasma_frequency_eV": 1.24, "highest_plasma_frequency_eV": 4.39, "resistivity_times_mean_free_path_along_best_axis_1e-16_ohm_m2": 14.1, "resistivity_times_mean_free_path_along_worst_axis_1e-16_ohm_m2": 165}, "ground_state": {"method": "r²SCAN+rVV10", "program": "dft", "energy_above_hull_meV_per_atom": 3, "magnetic_order": "none"}, "notes_on_the_results": {"notes": ["The plasma frequency is 4.39 eV along b, 3.93 along c and 1.24 normal to the bc plane, with a root mean square of 3.47. On their own k-mesh, these sums have 0.37 states per eV and atom at the Fermi level.", "The resistivity times λ is 14.1 × 10⁻¹⁶ Ω m² along b, 16.6 along c and 165 normal to the bc plane, with a harmonic mean of 21.9."]}, "run_times": {"this_property": ["r²SCAN+rVV10 single point with band energies, 3 runs (6 atoms, 384 k-points): from 10 s (bands at 176 k-points) to 12 s (bands at 414 k-points) on 16 vCPUs (AMD EPYC), summing to 33 s.", "BoltzTraP2, band interpolation and Boltzmann transport, 2 runs (6 atoms, 6 bands): 3 s (176 irreducible k-points) and 4 s (414 irreducible k-points) on 4 vCPUs (Intel Xeon).", "Together these used 9.3 vCPU-minutes."]}}